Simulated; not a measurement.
{"material": "amorphous Dy₀.₉Al₀.₁O₁.₀₉N₀.₂₇ on Si", "family": "amorphous insulators on silicon, germanium and other cubic channels", "design": {"channel": "Si", "host": "Dy", "guest": "Al", "share": 0.1, "nitrogen": 0.2}, "what": "one periodic stack of amorphous Dy₀.₉Al₀.₁O₁.₀₉N₀.₂₇ and Si(001), with two interfaces", "formula": "Al5Dy43N16O64Si88", "method": "A stack is periodic, with two abrupt interfaces on Si(001), and has no native oxide, interlayer, hydrogen or fixed charge. The insulator has just enough extra anions to take the electrons of the faces' cut bonds. The insulator was melted and quenched between the faces by the learned potential PET-MAD, with every mass set to 25 u, under restraints that keep the channel whole, its back bonds free of anions, the anions apart and the film unpolarised. Then r²SCAN relaxed it for up to about eight steps at one k-point, with the channel's inner planes held, and lined up the two sides by the potentials at their atoms. The insulator's edges are medians over 6 cells of the glass alone, which PET-MAD quenched and r²SCAN relaxed. They are from PBE0 with 1/ε∞ of exact exchange, in one snapshot of PET-MAD's zero-point and 300 K vibrations. The channel's edges are HSE06's at r²SCAN's lattice, with the valence edge raised as spin–orbit coupling raises r²SCAN's. The code is our DFT code, but for the channel's lattice and spin–orbit shift and the glass's ε∞, which are VASP's.", "check_against_measurements": {"summary": "This method failed its check, against internal photoemission from one group on 12 channels and photoemission from seven groups on silicon. Between channels, a change in the insulator's conduction edge over the channel's valence edge was 0.68 eV off (root mean square), where 0.5 was allowed and predicting no change gives 0.70. A change of insulator was 0.69 eV off for electrons, against 0.64, and 0.87 for holes, against 0.92. Without silica, both were about twice as far off as predicting no change. Against internal photoemission, the conduction edges of insulators other than silica lay 0.5 eV too low on silicon, on average, and 0.5 eV too high on germanium. Barriers for holes were 0.7 eV too high on average, and Al₂O₃'s and HfO₂'s on silicon 0.9 to 2.3 eV too high. Nine of the alloy channels weren't compared, SiGe among them. The channel's gap, which the barrier for electrons subtracts, is unchecked, as are the density, the permittivity and the bonds.", "properties": {}}, "known_limit": "Where our DFT code holds a lanthanide's 4f shell in the core, it uses pslibrary's PAW files with an added f projector. That projector was set by agreement with VASP, so a repeat in VASP isn't wholly independent.", "caveats": ["The potential feels no long-range field, and it sets where the ions near the interface end up, and so the interface's dipole. Melting eight pairs again in r²SCAN moved their mean barriers by up to 0.7 eV, and the standard errors leave that out.", "A stack has a gap if r²SCAN gives it over 0.3 eV at its one k-point. The others are averaged in, and the mean is unsound if they are the majority.", "The learned potential treated Dy as Y. DFT has Dy with its 4f shell in the core, so the edges leave out any 4f levels.", "By our own rule, a cell is partly crystallised if its cations' strongest Bragg peak is over half a perfect crystal's. Glassy ones have 0.15 to 0.4 of it, and some lie between.", "The hybrid's gaps of these glasses can miss those of real films by about 2 eV either way. Silica's is 9.9 eV against a measured 8.9 (Afanas'ev and Stesmans, 2000)."], "against_photoemission": "This very pair wasn't compared. Nitrogen moves the valence edge, and this design may miss by another amount.", "this_stack": {"electron_barrier_ev": 1.015, "hole_barrier_ev": 1.756, "r2scan_gap_at_one_k_point_ev": 0.882}, "mean_of_all_stacks": {"electron_barrier_ev": 1.395, "hole_barrier_ev": 1.377, "percent_with_a_gap": 50.0}, "partly_crystallised": false, "strongest_bragg_peak_of_the_cations": 0.235, "mean_atom_of_the_channel_faces": {"bonds_to_insulator_anions": 2.0, "bonds_to_insulator_cations": 0.0, "bonds_along_the_face": 0.0, "share_with_under_four_bonds": 0.0}, "largest_force_left_ev_angstrom": 0.093, "quench_ps": 14.1, "structure_from_learned_potential": {"lattice_angstrom": [[10.88, 0.0, 0.0], [0.0, 10.88, 0.0], [0.0, 0.0, 32.458]], "sites_fractional": [["Si", 0.981, 0.9711, 0.4156], ["Si", 0.2698, 0.2763, 0.4204], ["Si", 0.0243, 0.5345, 0.4227], ["Si", 0.2267, 0.7271, 0.4245], ["Si", 0.5245, 0.0286, 0.4208], ["Si", 0.7374, 0.2358, 0.4218], ["Si", 0.4813, 0.4784, 0.4256], ["Si", 0.7771, 0.7735, 0.4166], ["Si", 0.1235, 0.3821, 0.3797], ["Si", 0.3749, 0.1283, 0.3788], ["Si", 0.128, 0.8651, 0.3766], ["Si", 0.376, 0.6254, 0.3825], ["Si", 0.6256, 0.3773, 0.3798], ["Si", 0.8757, 0.1252, 0.3777], ["Si", 0.6275, 0.8811, 0.3781], ["Si", 0.8813, 0.628, 0.3766], ["Si", 0.0015, 0.2529, 0.3366], ["Si", 0.2507, 0.9993, 0.3364], ["Si", 0.0014, 0.7501, 0.3336], ["Si", 0.2529, 0.5036, 0.337], ["Si", 0.5021, 0.2522, 0.3361], ["Si", 0.7507, 0.003, 0.3349], ["Si", 0.499, 0.7505, 0.3379], ["Si", 0.7512, 0.5003, 0.3366], ["Si", 0.125, 0.125, 0.2933], ["Si", 0.375, 0.375, 0.2933], ["Si", 0.125, 0.625, 0.2933], ["Si", 0.375, 0.875, 0.2933], ["Si", 0.625, 0.125, 0.2933], ["Si", 0.875, 0.375, 0.2933], ["Si", 0.625, 0.625, 0.2933], ["Si", 0.875, 0.875, 0.2933], ["Si", 0.0, 0.0, 0.2514], ["Si", 0.25, 0.25, 0.2514], ["Si", 0.0, 0.5, 0.2514], ["Si", 0.25, 0.75, 0.2514], ["Si", 0.5, 0.0, 0.2514], ["Si", 0.75, 0.25, 0.2514], ["Si", 0.5, 0.5, 0.2514], ["Si", 0.75, 0.75, 0.2514], ["Si", 0.125, 0.375, 0.2095], ["Si", 0.375, 0.125, 0.2095], ["Si", 0.125, 0.875, 0.2095], ["Si", 0.375, 0.625, 0.2095], ["Si", 0.625, 0.375, 0.2095], ["Si", 0.875, 0.125, 0.2095], ["Si", 0.625, 0.875, 0.2095], ["Si", 0.875, 0.625, 0.2095], ["Si", 0.0, 0.25, 0.1676], ["Si", 0.25, 0.0, 0.1676], ["Si", 0.0, 0.75, 0.1676], ["Si", 0.25, 0.5, 0.1676], ["Si", 0.5, 0.25, 0.1676], ["Si", 0.75, 0.0, 0.1676], ["Si", 0.5, 0.75, 0.1676], ["Si", 0.75, 0.5, 0.1676], ["Si", 0.125, 0.125, 0.1257], ["Si", 0.375, 0.375, 0.1257], ["Si", 0.125, 0.625, 0.1257], ["Si", 0.375, 0.875, 0.1257], ["Si", 0.625, 0.125, 0.1257], ["Si", 0.875, 0.375, 0.1257], ["Si", 0.625, 0.625, 0.1257], ["Si", 0.875, 0.875, 0.1257], ["Si", 0.9939, 0.0066, 0.0824], ["Si", 0.2464, 0.2528, 0.0834], ["Si", 0.9955, 0.504, 0.0843], ["Si", 0.2458, 0.7534, 0.0867], ["Si", 0.5016, 0.9999, 0.084], ["Si", 0.7475, 0.2544, 0.081], ["Si", 0.5026, 0.4989, 0.0823], ["Si", 0.749, 0.7527, 0.0815], ["Si", 0.1134, 0.3752, 0.0426], ["Si", 0.3793, 0.1304, 0.0438], ["Si", 0.1215, 0.8747, 0.0444], ["Si", 0.3677, 0.6285, 0.0463], ["Si", 0.6235, 0.3787, 0.0356], ["Si", 0.8764, 0.1357, 0.0369], ["Si", 0.6241, 0.8798, 0.0386], ["Si", 0.8803, 0.6309, 0.0395], ["Si", 0.9856, 0.2854, 0.9907], ["Si", 0.2658, 0.9865, 0.0075], ["Si", 0.0323, 0.7334, 0.9974], ["Si", 0.2267, 0.5178, 0.0066], ["Si", 0.5115, 0.2272, 0.9955], ["Si", 0.7324, 0.0294, 0.9949], ["Si", 0.4608, 0.7713, 0.0032], ["Si", 0.7727, 0.4935, 0.9968], ["Dy", 0.6156, 0.0945, 0.8915], ["Dy", 0.9792, 0.2115, 0.7595], ["O", 0.7128, 0.5397, 0.7061], ["O", 0.4071, 0.0336, 0.6742], ["O", 0.9429, 0.9863, 0.7126], ["N", 0.9568, 0.6886, 0.6429], ["O", 0.5584, 0.254, 0.8487], ["O", 0.9599, 0.1275, 0.5292], ["O", 0.4958, 0.7037, 0.9606], ["O", 0.053, 0.364, 0.5322], ["Dy", 0.5602, 0.7935, 0.8451], ["Dy", 0.3157, 0.9463, 0.9127], ["O", 0.2119, 0.9644, 0.5338], ["Dy", 0.9603, 0.4012, 0.8995], ["O", 0.711, 0.6979, 0.5356], ["O", 0.5541, 0.9969, 0.8285], ["Dy", 0.1588, 0.4545, 0.8238], ["O", 0.2912, 0.453, 0.9672], ["O", 0.5431, 0.5114, 0.4696], ["O", 0.7019, 0.7862, 0.7944], ["O", 0.7095, 0.9743, 0.5142], ["Al", 0.0488, 0.5959, 0.606], ["O", 0.2711, 0.7592, 0.8951], ["N", 0.03, 0.5628, 0.8691], ["O", 0.4208, 0.9257, 0.6048], ["O", 0.5137, 0.213, 0.5537], ["O", 0.9851, 0.774, 0.8217], ["Dy", 0.2741, 0.4282, 0.6111], ["O", 0.7609, 0.1949, 0.7653], ["O", 0.7597, 0.1818, 0.5777], ["N", 0.1323, 0.6216, 0.4471], ["Dy", 0.5281, 0.5521, 0.6664], ["O", 0.5239, 0.5309, 0.894], ["O", 0.6807, 0.4598, 0.7929], ["O", 0.0471, 0.4368, 0.6286], ["N", 0.7161, 0.7085, 0.8828], ["O", 0.2927, 0.1253, 0.8785], ["Dy", 0.0928, 0.5514, 0.5166], ["O", 0.4789, 0.6419, 0.8104], ["N", 0.7805, 0.4425, 0.8773], ["Dy", 0.7378, 0.0031, 0.7942], ["Dy", 0.0339, 0.8753, 0.6622], ["O", 0.7028, 0.4288, 0.5398], ["O", 0.879, 0.3943, 0.9782], ["O", 0.4535, 0.7331, 0.536], ["O", 0.7423, 0.9569, 0.6307], ["Dy", 0.651, 0.1685, 0.5126], ["O", 0.0454, 0.033, 0.4576], ["O", 0.6235, 0.1309, 0.9844], ["Dy", 0.9947, 0.0196, 0.9471], ["O", 0.0007, 0.8008, 0.954], ["O", 0.6122, 0.2214, 0.6759], ["N", 0.7882, 0.2843, 0.4684], ["Dy", 0.1064, 0.0825, 0.5752], ["N", 0.7847, 0.9806, 0.949], ["Dy", 0.5503, 0.8678, 0.6559], ["Dy", 0.903, 0.9472, 0.5043], ["O", 0.9156, 0.9145, 0.5725], ["Dy", 0.0923, 0.1027, 0.8428], ["Dy", 0.2618, 0.0556, 0.7281], ["Al", 0.832, 0.0433, 0.5943], ["O", 0.1835, 0.9407, 0.6217], ["O", 0.2802, 0.8156, 0.4601], ["Al", 0.3216, 0.0419, 0.6271], ["O", 0.7029, 0.7013, 0.4531], ["O", 0.0843, 0.9651, 0.8923], ["N", 0.1978, 0.6105, 0.5781], ["Dy", 0.7425, 0.5004, 0.4787], ["Dy", 0.5958, 0.6459, 0.756], ["N", 0.0074, 0.3008, 0.8263], ["Dy", 0.8728, 0.3736, 0.5703], ["Dy", 0.6776, 0.8008, 0.9409], ["O", 0.4478, 0.2401, 0.9508], ["O", 0.4719, 0.9856, 0.4662], ["O", 0.6194, 0.6902, 0.62], ["Dy", 0.2969, 0.8081, 0.5685], ["N", 0.048, 0.2405, 0.945], ["N", 0.4752, 0.7204, 0.7011], ["Dy", 0.4881, 0.4447, 0.8332], ["Dy", 0.7637, 0.2955, 0.8302], ["O", 0.7209, 0.5728, 0.9577], ["N", 0.8782, 0.8736, 0.4381], ["Dy", 0.5902, 0.8192, 0.4963], ["Al", 0.5198, 0.1123, 0.7048], ["Dy", 0.07, 0.7561, 0.884], ["O", 0.1354, 0.6256, 0.986], ["O", 0.2101, 0.2147, 0.4618], ["Dy", 0.2588, 0.007, 0.4719], ["O", 0.2093, 0.5336, 0.761], ["N", 0.4283, 0.1727, 0.7459], ["Dy", 0.793, 0.0915, 0.6846], ["O", 0.9525, 0.1037, 0.6281], ["O", 0.4756, 0.4533, 0.6062], ["Dy", 0.3542, 0.588, 0.9197], ["O", 0.7591, 0.4213, 0.624], ["O", 0.888, 0.2985, 0.699], ["N", 0.2375, 0.1949, 0.6171], ["O", 0.9397, 0.5813, 0.5632], ["Dy", 0.0499, 0.8897, 0.772], ["O", 0.1619, 0.8347, 0.7135], ["O", 0.3633, 0.8821, 0.9877], ["O", 0.6251, 0.1352, 0.4358], ["Dy", 0.3162, 0.362, 0.7366], ["Dy", 0.5646, 0.5832, 0.5605], ["Dy", 0.002, 0.2525, 0.4785], ["Dy", 0.6656, 0.3528, 0.7331], ["Dy", 0.4028, 0.1435, 0.8142], ["O", 0.944, 0.0388, 0.7969], ["Dy", 0.8406, 0.6282, 0.8342], ["O", 0.2842, 0.4324, 0.8815], ["O", 0.5248, 0.9135, 0.9074], ["Dy", 0.0699, 0.25, 0.6602], ["Dy", 0.8074, 0.745, 0.5931], ["Dy", 0.2777, 0.6627, 0.7149], ["O", 0.6339, 0.995, 0.7113], ["Al", 0.6823, 0.5493, 0.9039], ["O", 0.3324, 0.3423, 0.8049], ["O", 0.4955, 0.4595, 0.7299], ["N", 0.2067, 0.0207, 0.7931], ["O", 0.9527, 0.4784, 0.4642], ["Dy", 0.2665, 0.2776, 0.9254], ["O", 0.3755, 0.3735, 0.4352], ["O", 0.3082, 0.5026, 0.6722], ["N", 0.1529, 0.2265, 0.72], ["Dy", 0.8725, 0.4984, 0.6701], ["O", 0.2085, 0.0379, 0.9643], ["O", 0.7721, 0.1045, 0.8549], ["Dy", 0.598, 0.2842, 0.606]]}, "structure_after_r2scan": {"lattice_angstrom": [[10.88, 0.0, 0.0], [0.0, 10.88, 0.0], [0.0, 0.0, 32.458]], "sites_fractional": [["Si", 0.9823, 0.9685, 0.4151], ["Si", 0.271, 0.2715, 0.419], ["Si", 0.0241, 0.5303, 0.4218], ["Si", 0.2261, 0.7241, 0.4234], ["Si", 0.5245, 0.0247, 0.421], ["Si", 0.7383, 0.2301, 0.4217], ["Si", 0.4839, 0.4722, 0.4237], ["Si", 0.7774, 0.7707, 0.4166], ["Si", 0.1236, 0.379, 0.3793], ["Si", 0.3764, 0.1245, 0.3782], ["Si", 0.1279, 0.8627, 0.3762], ["Si", 0.3775, 0.6228, 0.3827], ["Si", 0.6277, 0.3723, 0.3792], ["Si", 0.8767, 0.1224, 0.3776], ["Si", 0.6273, 0.8779, 0.3784], ["Si", 0.881, 0.6258, 0.3764], ["Si", 0.0008, 0.2514, 0.3363], ["Si", 0.2499, 0.9975, 0.3361], ["Si", 0.0003, 0.749, 0.3333], ["Si", 0.2528, 0.5027, 0.3369], ["Si", 0.5019, 0.2503, 0.3356], ["Si", 0.7499, 0.0011, 0.3349], ["Si", 0.4984, 0.749, 0.3376], ["Si", 0.7507, 0.4991, 0.3362], ["Si", 0.125, 0.125, 0.2933], ["Si", 0.375, 0.375, 0.2933], ["Si", 0.125, 0.625, 0.2933], ["Si", 0.375, 0.875, 0.2933], ["Si", 0.625, 0.125, 0.2933], ["Si", 0.875, 0.375, 0.2933], ["Si", 0.625, 0.625, 0.2933], ["Si", 0.875, 0.875, 0.2933], ["Si", 0.0, 0.0, 0.2514], ["Si", 0.25, 0.25, 0.2514], ["Si", 0.0, 0.5, 0.2514], ["Si", 0.25, 0.75, 0.2514], ["Si", 0.5, 0.0, 0.2514], ["Si", 0.75, 0.25, 0.2514], ["Si", 0.5, 0.5, 0.2514], ["Si", 0.75, 0.75, 0.2514], ["Si", 0.125, 0.375, 0.2095], ["Si", 0.375, 0.125, 0.2095], ["Si", 0.125, 0.875, 0.2095], ["Si", 0.375, 0.625, 0.2095], ["Si", 0.625, 0.375, 0.2095], ["Si", 0.875, 0.125, 0.2095], ["Si", 0.625, 0.875, 0.2095], ["Si", 0.875, 0.625, 0.2095], ["Si", 0.0, 0.25, 0.1676], ["Si", 0.25, 0.0, 0.1676], ["Si", 0.0, 0.75, 0.1676], ["Si", 0.25, 0.5, 0.1676], ["Si", 0.5, 0.25, 0.1676], ["Si", 0.75, 0.0, 0.1676], ["Si", 0.5, 0.75, 0.1676], ["Si", 0.75, 0.5, 0.1676], ["Si", 0.125, 0.125, 0.1257], ["Si", 0.375, 0.375, 0.1257], ["Si", 0.125, 0.625, 0.1257], ["Si", 0.375, 0.875, 0.1257], ["Si", 0.625, 0.125, 0.1257], ["Si", 0.875, 0.375, 0.1257], ["Si", 0.625, 0.625, 0.1257], ["Si", 0.875, 0.875, 0.1257], ["Si", 0.9948, 0.0056, 0.0821], ["Si", 0.2474, 0.2518, 0.0834], ["Si", 0.9968, 0.5024, 0.0842], ["Si", 0.2466, 0.7518, 0.0865], ["Si", 0.5023, 0.9989, 0.0841], ["Si", 0.7484, 0.2532, 0.0808], ["Si", 0.5029, 0.4982, 0.0822], ["Si", 0.7494, 0.7519, 0.0814], ["Si", 0.1138, 0.3725, 0.042], ["Si", 0.3797, 0.1284, 0.0438], ["Si", 0.1224, 0.8736, 0.0441], ["Si", 0.3673, 0.6256, 0.0455], ["Si", 0.6246, 0.3776, 0.0354], ["Si", 0.8773, 0.1337, 0.0358], ["Si", 0.6247, 0.8793, 0.0382], ["Si", 0.8804, 0.6292, 0.0395], ["Si", 0.987, 0.2832, 0.9894], ["Si", 0.2675, 0.9844, 0.0071], ["Si", 0.0317, 0.7321, 0.9977], ["Si", 0.2245, 0.5164, 0.0056], ["Si", 0.513, 0.2248, 0.9963], ["Si", 0.732, 0.0276, 0.9935], ["Si", 0.4624, 0.7695, 0.0033], ["Si", 0.7761, 0.4902, 0.9964], ["Dy", 0.6236, 0.0794, 0.8931], ["Dy", 0.981, 0.2118, 0.7616], ["O", 0.7118, 0.5206, 0.7066], ["O", 0.4067, 0.0157, 0.6747], ["O", 0.9359, 0.9572, 0.7157], ["N", 0.9598, 0.6722, 0.6432], ["O", 0.5618, 0.2417, 0.8509], ["O", 0.9666, 0.1216, 0.5292], ["O", 0.4983, 0.7009, 0.9607], ["O", 0.0537, 0.3599, 0.5304], ["Dy", 0.5615, 0.7802, 0.8446], ["Dy", 0.3181, 0.9395, 0.9134], ["O", 0.2108, 0.9473, 0.5344], ["Dy", 0.965, 0.3925, 0.8944], ["O", 0.7139, 0.688, 0.5361], ["O", 0.5655, 0.9847, 0.8286], ["Dy", 0.1675, 0.4509, 0.8239], ["O", 0.284, 0.4508, 0.9652], ["O", 0.5482, 0.5034, 0.4676], ["O", 0.7035, 0.7624, 0.7948], ["O", 0.7129, 0.9675, 0.5143], ["Al", 0.0496, 0.5807, 0.6057], ["O", 0.2706, 0.7532, 0.8961], ["N", 0.0352, 0.5594, 0.8667], ["O", 0.42, 0.9062, 0.606], ["O", 0.5197, 0.2008, 0.555], ["O", 0.9805, 0.7787, 0.8238], ["Dy", 0.2754, 0.4144, 0.61], ["O", 0.7633, 0.1761, 0.7655], ["O", 0.7664, 0.1699, 0.5791], ["N", 0.1309, 0.619, 0.4458], ["Dy", 0.5302, 0.5374, 0.6662], ["O", 0.5293, 0.53, 0.8946], ["O", 0.6655, 0.4355, 0.7915], ["O", 0.0404, 0.4179, 0.6261], ["N", 0.7213, 0.7046, 0.8826], ["O", 0.2998, 0.1184, 0.8784], ["Dy", 0.0921, 0.5449, 0.5159], ["O", 0.4769, 0.6253, 0.8109], ["N", 0.7826, 0.4393, 0.8744], ["Dy", 0.7537, 0.9898, 0.7975], ["Dy", 0.0338, 0.8582, 0.6643], ["O", 0.7061, 0.4159, 0.54], ["O", 0.8801, 0.3911, 0.9774], ["O", 0.4572, 0.7206, 0.5365], ["O", 0.7442, 0.9377, 0.6313], ["Dy", 0.6585, 0.1619, 0.5135], ["O", 0.0477, 0.0287, 0.4573], ["O", 0.6231, 0.1291, 0.982], ["Dy", 0.9964, 0.0185, 0.9467], ["O", 0.9986, 0.7985, 0.9539], ["O", 0.6145, 0.2027, 0.6753], ["N", 0.7921, 0.2771, 0.4679], ["Dy", 0.1031, 0.059, 0.5767], ["N", 0.7817, 0.9795, 0.9469], ["Dy", 0.5516, 0.852, 0.6566], ["Dy", 0.9058, 0.9424, 0.504], ["O", 0.9185, 0.9066, 0.5724], ["Dy", 0.1062, 0.0967, 0.8431], ["Dy", 0.2664, 0.0425, 0.729], ["Al", 0.832, 0.0292, 0.5966], ["O", 0.1833, 0.9184, 0.6225], ["O", 0.2791, 0.8132, 0.459], ["Al", 0.3191, 0.0213, 0.6281], ["O", 0.7075, 0.6967, 0.4538], ["O", 0.0883, 0.9615, 0.8925], ["N", 0.1996, 0.5939, 0.5783], ["Dy", 0.745, 0.493, 0.4794], ["Dy", 0.5934, 0.6233, 0.7567], ["N", 0.0184, 0.2971, 0.8274], ["Dy", 0.8789, 0.3628, 0.5703], ["Dy", 0.6807, 0.7934, 0.9412], ["O", 0.4442, 0.2428, 0.9527], ["O", 0.4728, 0.9778, 0.466], ["O", 0.624, 0.6762, 0.6202], ["Dy", 0.298, 0.7921, 0.5685], ["N", 0.0492, 0.2373, 0.9438], ["N", 0.4752, 0.7035, 0.701], ["Dy", 0.4833, 0.4317, 0.8369], ["Dy", 0.7539, 0.2866, 0.8305], ["O", 0.7251, 0.5687, 0.9569], ["N", 0.8782, 0.8722, 0.4374], ["Dy", 0.5936, 0.8104, 0.4969], ["Al", 0.5211, 0.095, 0.7042], ["Dy", 0.0702, 0.7513, 0.886], ["O", 0.1341, 0.6251, 0.9853], ["O", 0.2123, 0.2091, 0.4604], ["Dy", 0.2606, 0.0016, 0.4735], ["O", 0.2122, 0.5196, 0.7601], ["N", 0.433, 0.1597, 0.7456], ["Dy", 0.7956, 0.0711, 0.6873], ["O", 0.9524, 0.0824, 0.632], ["O", 0.4761, 0.4399, 0.6063], ["Dy", 0.359, 0.5851, 0.9207], ["O", 0.7595, 0.4122, 0.6234], ["O", 0.8888, 0.2871, 0.6998], ["N", 0.2326, 0.1728, 0.6182], ["O", 0.9411, 0.5733, 0.5624], ["Dy", 0.0569, 0.8826, 0.7732], ["O", 0.1645, 0.8221, 0.7144], ["O", 0.3654, 0.8804, 0.9867], ["O", 0.6246, 0.1317, 0.4361], ["Dy", 0.3167, 0.3475, 0.7373], ["Dy", 0.569, 0.5722, 0.5615], ["Dy", 0.0054, 0.245, 0.4775], ["Dy", 0.6622, 0.333, 0.732], ["Dy", 0.4115, 0.1284, 0.8146], ["O", 0.9584, 0.0385, 0.7969], ["Dy", 0.8442, 0.6283, 0.8339], ["O", 0.2975, 0.4278, 0.8801], ["O", 0.5272, 0.9026, 0.9067], ["Dy", 0.071, 0.2346, 0.6604], ["Dy", 0.8103, 0.7351, 0.5935], ["Dy", 0.2779, 0.6478, 0.7133], ["O", 0.6325, 0.9764, 0.7097], ["Al", 0.6881, 0.5449, 0.9033], ["O", 0.3347, 0.3267, 0.8049], ["O", 0.4933, 0.4403, 0.7265], ["N", 0.2202, 0.0063, 0.7945], ["O", 0.9528, 0.4734, 0.4631], ["Dy", 0.2674, 0.2732, 0.9253], ["O", 0.3756, 0.3701, 0.4338], ["O", 0.3025, 0.4875, 0.671], ["N", 0.1521, 0.2094, 0.7213], ["Dy", 0.8721, 0.4831, 0.6702], ["O", 0.2106, 0.0362, 0.9638], ["O", 0.7784, 0.0949, 0.8549], ["Dy", 0.6038, 0.2727, 0.607]]}, "definitions": "The barrier for holes is the channel's valence edge less the insulator's, and that for electrons is the insulator's conduction edge less the channel's. By our own rule, the glass's valence edge passes over one filled level for every 20 anions, which in oxides usually puts it 0.2 to 0.7 eV under the highest, and with nitrogen can put it further. Its conduction edge passes over up to as many empty levels that are spread over fewer than ten atoms.", "run_times": ["r²SCAN and HSE06 on the channel's crystal in our DFT code (8 atoms): 26 s on 16 vCPUs (Intel Xeon).", "melt, quench and vibrations of the glass with PET-MAD, 6 runs (97 atoms): 771 to 2,212 s each on 4 vCPUs (AMD EPYC, Intel Xeon).", "r²SCAN relaxation of the glass in our DFT code, 6 runs (97 atoms): 201 to 434 s each on 16 vCPUs (Intel Xeon).", "levels of the glass in our DFT code, once with HSE06 and twice with dielectric-dependent PBE0, 6 runs (97 atoms): 341 to 575 s each on 16 vCPUs (AMD EPYC, Intel Xeon).", "melt and quench of the insulator on the channel with PET-MAD, 10 runs (216 atoms): 539 to 1,076 s each on 16 vCPUs (AMD EPYC, Intel Xeon).", "r²SCAN relaxation of the stack in our DFT code, 10 runs (216 atoms): 137 to 373 s each on 16 vCPUs (AMD EPYC, Intel Xeon)."]}